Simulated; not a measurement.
{"formula": "V4AlSn", "space_group": "P4/mmm", "property": "magnetocrystalline anisotropy and orbital moments", "method": {"name": "r²SCAN with spin–orbit coupling, in the projected form, by second variation, summed by tetrahedra", "program": "dft", "known_error": "On 20 ferromagnetic metals in our tests, given their measured structures and orders, it had the measured easy direction for 16 and the anisotropy constant within a factor of two for 10, but another order can reverse its sign. r²SCAN has no unique form for spins that can tilt. On 60 random magnets with small cells, in the DFT code but with smearing, older PAW data and coarser k-meshes, the spin–orbit part in its multicollinear form, which we trust less, differed from the projected form's by a median of 21%, and had the other sign for 6. In the projected form, second variation came within 10% of self-consistent runs for 56 of the 58 of those that had both."}, "notes": ["In the calculated order, spins are opposed in all of the V1–V2 pairs at 2.60 Å and in all of the V2–V2 pairs at 2.99 Å. An element's sites are numbered as they come in the structure. The real crystal's pattern can be another.", "The anisotropy is for 0 K, and includes the dipolar energy. We haven't tested the orbital moments against measurements.", "The remaining notes are on the crystal's structure and ground state.", "r²SCAN can give a metal moments that are too large, or that the real one lacks, and can choose the wrong order."], "structure": {"cell": {"a": 3.242, "c": 8.763}, "sites": [["V", "2g", 0, 0, 0.3109], ["V", "2h", 0.5, 0.5, 0.1706], ["Al", "1a", 0, 0, 0], ["Sn", "1d", 0.5, 0.5, 0.5]], "relaxed_in": "r²SCAN", "starting_structure": "a calculated one from the Open Quantum Materials Database"}, "values": {"anisotropy_constant_MJ_per_m3": -0.21, "anisotropy_energy_meV_per_magnetic_atom": -0.03, "easy_plane_at_right_angles_to": "c", "direction_is_clear_of_the_k_point_error": true, "orbital_moments_μB": {"spins along c": {"V1": -0.02, "V2": -0.018}, "spins along a": {"V1": -0.023, "V2": -0.021}}}, "ground_state": {"method": "r²SCAN", "program": "dft", "energy_above_hull_meV_per_atom": null, "magnetic_order": "antiferromagnetic"}, "notes_on_the_results": {"notes": ["Spin–orbit coupling is added to the collinear state by second variation. In r²SCAN the spin moments within atomic spheres are V1 ±1.51, V2 ±1.34 μB.", "The spins lie in the plane at right angles to c. Along c they cost 0.0305 meV per magnetic atom more, so K = −0.212 MJ/m³, to within about 0.098 from the k-points and how they are summed.", "In meV per magnetic atom, the energy along a less that along c is made of −0.0167 from spin–orbit coupling in second variation with smearing, −0.0058 from removing the smearing and −0.0080 from the dipolar fields between the atoms (without a sample's shape). Half the change in each element's spin–orbit energy is V −0.0015, Al +0.0010, Sn −0.0163. That splits what two elements cause together equally between them, and would add up to the first part if second order were exact.", "Orbital moments are means over a site's atoms, projected on orthogonalised (Löwdin) atomic orbitals, in second variation, and positive where parallel to the atom's spin.", "The dipolar part is summed over the spin density of the run without spin–orbit coupling. It leaves out each atom's field on itself, taking an atom to be all the points that lie nearest to it. With touching spheres as the atoms, it would be −0.0072 meV per magnetic atom, in place of −0.0080.", "In its projected form, r²SCAN sees the spin density only along the direction that is being tested, so a tilt of the spins away from that direction has no exchange field.", "The finest k-mesh has 3,456 points. The directions' energies are summed on it by tetrahedra, which have no smearing but converge more slowly with the k-mesh. The density, the spin and orbital moments and the elements' shares have a Gaussian smearing of 0.1 eV. The PAW data and the cutoff, of 429 eV, are the defaults of the DFT code.", "The remaining notes are on the crystal's structure and ground state.", "The energy above the hull isn't given."]}, "run_times": {"this_property": ["r²SCAN single point (6 atoms, 432 k-points, spin-polarised): 28 s on 4 vCPUs (Intel Xeon).", "NumPy and SciPy, dipolar sum over the spin density: 4 s on 4 vCPUs (Intel Xeon).", "r²SCAN single point with force-theorem magnetic anisotropy, continued from the converged state (6 atoms, 432 k-points, 3,456-point k-mesh for the non-self-consistent bands, spin-polarised): 3.8 min on 4 vCPUs (Intel Xeon).", "Together these used 17 vCPU-minutes."]}}